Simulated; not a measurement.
{"formula": "HfCoSb", "space_group": "F-43m", "property": "formation and cohesive energy", "units": {"formation energy": "eV per atom", "cohesive energy": "eV per atom"}, "notes": ["These energies are for 0 K, without zero-point motion, and without spin–orbit coupling unless their method names it.", "The starting structure is a calculated one from the Open Quantum Materials Database, with 3 atoms in the primitive cell.", "A method without structure_from relaxed the crystal itself. Its time sums all of its runs on this crystal, with any search of magnetic orders. A method with structure_from starts from that ground state, whose runs its time leaves out, and so does one with relaxed_again_from, which then relaxes the crystal by its own method. Runs on elements and free atoms, which many crystals share, are mostly left out too. Machines differ, so like runs' times can differ severalfold. K-points are counted before symmetry."], "notes_on_several_methods": [{"methods": ["r²SCAN", "r²SCAN+rVV10", "r²SCAN+rVV10, corrected for spin–orbit coupling", "r²SCAN, corrected for spin–orbit coupling"], "note": "In tests, the formation energies of hafnium's oxides and nitrides differed by up to 0.07 eV per atom between programs that used the same functional."}], "calculated": {"the local density approximation": [{"method": "LDA", "program": "our DFT code", "notes": ["Its PAW files were made for PBE, and in tests two programs' LDA formation energies typically differed by 0.01 eV per atom, and by 0.02 in oxides."], "values": {"formation energy": -0.802}, "vCPU_hours": 0.041, "longest_run": "Our DFT code, LDA single point (3 atoms, 6×6×6 k-mesh, spin-polarised): 4 s on 4 vCPUs (AMD EPYC)"}], "GGAs": [{"method": "AM05", "program": "VASP 6.6.1", "values": {"formation energy": -0.744}}, {"method": "BLYP", "program": "our DFT code", "values": {"formation energy": -0.605}, "vCPU_hours": 0.041, "longest_run": "Our DFT code, BLYP single point (3 atoms, 6×6×6 k-mesh, spin-polarised): 4 s on 4 vCPUs (AMD EPYC)"}, {"method": "PBE", "program": "our DFT code", "values": {"formation energy": -0.683}, "vCPU_hours": 0.038, "longest_run": "Our DFT code, PBE relaxation (3 atoms, 6×6×6 k-mesh, 5 steps): 5 s on 4 vCPUs (AMD EPYC)"}, {"method": "PBEsol", "program": "our DFT code", "values": {"formation energy": -0.751}, "vCPU_hours": 0.041, "longest_run": "Our DFT code, PBEsol single point (3 atoms, 6×6×6 k-mesh, spin-polarised): 4 s on 4 vCPUs (AMD EPYC)"}, {"method": "revPBE", "program": "our DFT code", "values": {"formation energy": -0.655}, "vCPU_hours": 0.037, "longest_run": "Our DFT code, revPBE single point (3 atoms, 6×6×6 k-mesh, spin-polarised): 4 s on 4 vCPUs (AMD EPYC)"}, {"method": "RPBE", "program": "our DFT code", "values": {"formation energy": -0.644}, "vCPU_hours": 0.038, "longest_run": "Our DFT code, RPBE single point (3 atoms, 6×6×6 k-mesh, spin-polarised): 4 s on 4 vCPUs (AMD EPYC)"}], "GGAs with dispersion forces": [{"method": "BEEF-vdW", "program": "VASP 6.6.1", "values": {"formation energy": -0.61}}, {"method": "optB86b-vdW", "program": "VASP 6.6.1", "values": {"formation energy": -0.704}}, {"method": "optB88-vdW", "program": "VASP 6.6.1", "values": {"formation energy": -0.687}}, {"method": "PBE+D3", "program": "our DFT code", "values": {"formation energy": -0.737}, "vCPU_hours": 0.044, "longest_run": "Our DFT code, PBE+D3 single point (3 atoms, 6×6×6 k-mesh, spin-polarised): 4 s on 4 vCPUs (AMD EPYC)"}, {"method": "rev-vdW-DF2", "program": "VASP 6.6.1", "values": {"formation energy": -0.701}}, {"method": "revPBE+D3", "program": "our DFT code", "values": {"formation energy": -0.751}, "vCPU_hours": 0.042, "longest_run": "Our DFT code, revPBE+D3 single point (3 atoms, 6×6×6 k-mesh, spin-polarised): 4 s on 4 vCPUs (AMD EPYC)"}, {"method": "rVV10", "program": "VASP 6.6.1", "values": {"formation energy": -0.595}}, {"method": "vdW-DF-cx", "program": "VASP 6.6.1", "values": {"formation energy": -0.725}}, {"method": "vdW-DF2", "program": "VASP 6.6.1", "values": {"formation energy": -0.507}}, {"method": "vdW-DF3-opt2", "program": "VASP 6.6.1", "values": {"formation energy": -0.706}}], "meta-GGAs": [{"method": "LAK", "program": "VASP 6.6.1", "values": {"formation energy": -0.485}}, {"method": "MS2", "program": "VASP 6.6.1", "values": {"formation energy": -0.647}, "notes_on_the_results": {"notes": ["Its formation energy is from hcp Hf (space group P6_3/mmc), ferromagnetic fcc Co (space group Fm-3m, not its usual form) and rhombohedral Sb (space group R-3m)."]}}, {"method": "OFR2", "program": "VASP 6.6.1", "notes": ["In our tests this functional took one or more elements, which it isn't run on, to energies that seem too low by over 0.1 eV per atom. A compound could do the same."], "values": {"formation energy": -0.746}}, {"method": "revTPSS", "program": "VASP 6.6.1", "notes": ["In our tests this functional took one or more elements, which it isn't run on, to energies that seem too low by over 0.1 eV per atom. A compound could do the same."], "values": {"formation energy": -0.719}}, {"method": "r²SCAN", "program": "our DFT code", "values": {"formation energy": -0.693, "cohesive energy": 5.24}, "vCPU_hours": 0.042, "longest_run": "Our DFT code, r²SCAN relaxation (3 atoms, 6×6×6 k-mesh, 4 steps): 5 s on 4 vCPUs (AMD EPYC)", "notes_on_the_results": {"notes": ["Its formation energy is from hcp Hf (space group P6_3/mmc), ferromagnetic fcc Co (space group Fm-3m, lower in r²SCAN than its usual form) and rhombohedral Sb (space group R-3m)."]}}, {"method": "r²SCAN", "program": "VASP 6.6.1", "values": {"formation energy": -0.697, "cohesive energy": 5.25}, "notes_on_the_results": {"notes": ["Its formation energy is from hcp Hf (space group P6_3/mmc), ferromagnetic fcc Co (space group Fm-3m, lower in r²SCAN than its usual form) and rhombohedral Sb (space group R-3m)."]}}, {"method": "r²SCAN+D3", "program": "our DFT code", "values": {"formation energy": -0.723}, "vCPU_hours": 0.037, "longest_run": "Our DFT code, r²SCAN+D3 single point (3 atoms, 6×6×6 k-mesh, spin-polarised): 4 s on 4 vCPUs (AMD EPYC)"}, {"method": "r²SCAN+D4", "program": "our DFT code", "values": {"formation energy": -0.7}, "vCPU_hours": 0.037, "longest_run": "Our DFT code, r²SCAN+D4 single point (3 atoms, 6×6×6 k-mesh, spin-polarised): 5 s on 4 vCPUs (AMD EPYC)"}, {"method": "r²SCAN+rVV10", "program": "our DFT code", "values": {"formation energy": -0.708, "cohesive energy": 5.53}, "vCPU_hours": 0.041, "longest_run": "Our DFT code, r²SCAN+rVV10 single point (3 atoms, 6×6×6 k-mesh, spin-polarised): 5 s on 4 vCPUs (AMD EPYC)", "notes_on_the_results": {"notes": ["Its formation energy is from hcp Hf (space group P6_3/mmc), ferromagnetic fcc Co (space group Fm-3m, lower in r²SCAN+rVV10 than its usual form) and rhombohedral Sb (space group R-3m)."]}}, {"method": "r²SCAN+rVV10, corrected for spin–orbit coupling", "program": "our DFT code", "structure_from": "r²SCAN+rVV10", "spin_orbit_shift_from": {"formation energy": "r²SCAN+rVV10+SOC in our DFT code"}, "values": {"formation energy": -0.706}, "vCPU_hours": 0.0067, "longest_run": "Our DFT code, r²SCAN+rVV10+SOC single point with band energies (3 atoms, 5×5×5 k-mesh, bands at 8 k-points): 6 s on 4 vCPUs (AMD EPYC)", "notes_on_the_results": {"notes": ["Its formation energy is from hcp Hf (space group P6_3/mmc), ferromagnetic fcc Co (space group Fm-3m, lower in r²SCAN+rVV10 than its usual form) and rhombohedral Sb (space group R-3m)."]}}, {"method": "r²SCAN, corrected for spin–orbit coupling", "program": "our DFT code", "structure_from": "r²SCAN", "spin_orbit_shift_from": {"formation energy": "r²SCAN+SOC in our DFT code"}, "values": {"formation energy": -0.69}, "vCPU_hours": 0.0056, "longest_run": "Our DFT code, r²SCAN+SOC single point with band energies (3 atoms, 5×5×5 k-mesh, bands at 8 k-points): 5 s on 4 vCPUs (AMD EPYC)", "notes_on_the_results": {"notes": ["Its formation energy is from hcp Hf (space group P6_3/mmc), ferromagnetic fcc Co (space group Fm-3m, lower in r²SCAN than its usual form) and rhombohedral Sb (space group R-3m)."]}}], "hybrid functionals": [{"method": "HSE06", "program": "our DFT code", "values": {"formation energy": -0.603}, "vCPU_hours": 0.36, "longest_run": "Our DFT code, HSE06 single point (3 atoms, 5×5×5 k-mesh, spin-polarised): 21 s on 16 vCPUs (Intel Xeon)"}, {"method": "HSE06+D3", "program": "our DFT code", "values": {"formation energy": -0.708}, "vCPU_hours": 0.36, "longest_run": "Our DFT code, HSE06+D3 single point (3 atoms, 5×5×5 k-mesh, spin-polarised): 22 s on 16 vCPUs (Intel Xeon)"}, {"method": "HSEsol", "program": "our DFT code", "values": {"formation energy": -0.68}, "vCPU_hours": 0.58, "longest_run": "Our DFT code, HSEsol relaxation (3 atoms, 5×5×5 k-mesh, 5 steps): 42 s on 16 vCPUs (Intel Xeon)"}, {"method": "PBE0", "program": "our DFT code", "values": {"formation energy": -0.623}, "vCPU_hours": 0.39, "longest_run": "Our DFT code, PBE0 single point (3 atoms, 5×5×5 k-mesh, spin-polarised): 26 s on 16 vCPUs (Intel Xeon)"}, {"method": "r²SCAN0", "program": "our DFT code", "values": {"formation energy": -0.56}, "vCPU_hours": 0.37, "longest_run": "Our DFT code, r²SCAN0 single point (3 atoms, 5×5×5 k-mesh, spin-polarised): 23 s on 16 vCPUs (AMD EPYC)", "notes_on_the_results": {"notes": ["Its formation energy is from hcp Hf (space group P6_3/mmc), hcp Co (space group P6_3/mmc, antiferromagnetic in the lowest state that our search found in r²SCAN0, unlike the real metal) and rhombohedral Sb (space group R-3m)."]}}, {"method": "r²SCANh", "program": "our DFT code", "values": {"formation energy": -0.656}, "vCPU_hours": 0.34, "longest_run": "Our DFT code, r²SCANh single point (3 atoms, 5×5×5 k-mesh, spin-polarised): 27 s on 16 vCPUs (Intel Xeon)"}, {"method": "HSE06, corrected for spin–orbit coupling", "program": "our DFT code", "structure_from": "HSE06", "spin_orbit_shift_from": {"formation energy": "r²SCAN+SOC in our DFT code"}, "values": {"formation energy": -0.6}, "vCPU_hours": 0.15, "longest_run": "Our DFT code, HSE06+SOC single point with band energies (3 atoms, 4×4×4 k-mesh, bands at 1 k-point): 33 s on 16 vCPUs (Intel Xeon)"}]}, "without_a_value": [{"methods": ["SCAN in VASP"], "why": "Our set-up doesn't run it."}, {"methods": ["PBE+U in our DFT code"], "why": "It ran, and gave no value of this that we count."}, {"methods": ["B3LYP in our DFT code"], "why": "It ran, and gave no value of this that we count. Its report says: Elemental Sb couldn't be calculated in B3LYP, so there is no formation energy."}]}